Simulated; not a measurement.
{"formula": "CdGaSbSe", "space_group": "R3m", "property": "point defect", "of": {"defect": "Ga on Cd's site"}, "method": {"name": "r²SCAN+rVV10 supercell at one k-point, searched from several starting structures in PBEsol, corrected for its size, and set against HSE06's band edges", "program": "VASP 6.6.1, with our DFT code for the band edges and the permittivity, and pydefect 0.10.1 for the correction"}, "notes": ["Charges from +1 to −1 were calculated, in a supercell of 48 atoms whose images lie 11.4 Å apart. There, at one mean-value k-point, away from Γ, VASP relaxed twelve defect structures with PBEsol, and then, with r²SCAN+rVV10, the best at each charge that the defect held. A relaxation stops, often at its first step in the second functional, once it is predicted to gain under 4 meV more in the first or 8 meV in the second, and that gain is counted. One that runs out of steps may have up to 50 meV left. The size correction (after Kumagai and Oba) uses a static permittivity of 12.5 to 12.9 by axis.", "Only the nearest neighbours are listed, so longer bonds may be left out.", "The remaining notes are on the crystal's structure and ground state.", "Without spin–orbit coupling, a narrow gap in r²SCAN+rVV10 of a compound of Sb, Te, Hg or Tl can be too wide as well as too narrow.", "With spin–orbit coupling a gap in r²SCAN+rVV10 is usually too narrow, so it needn't be nearer the real one than the gap without."], "structure": {"cell": {"a": 4.305, "c": 21.238}, "sites": [["Cd", "3a", 0, 0, 0], ["Ga", "3a", 0, 0, 0.4956], ["Sb", "3a", 0, 0, 0.8692], ["Se", "3a", 0, 0, 0.3799]], "relaxed_in": "r²SCAN+rVV10", "starting_structure": "a guess, made by putting other elements into a structure that a learned potential had relaxed, and scaling its cell"}, "values": {"host_band_gap_eV": 0.97, "stable_charges": [1, 0], "transition_levels": [{"charges": "+1/0", "above_valence_band_eV": 0.96, "below_conduction_band_eV": 0.01, "kind": "shallow donor"}], "formation_energy_with_fermi_level_at_valence_band_top_eV": {"+1": -0.03, "0": 0.93, "-1": 2.22}, "formation_energy_with_fermi_level_in_mid_gap_eV": 0.45, "growth_for_these_energies": {"favours_the_defect": "most", "chemical_potentials_from_elements_at_0_K_eV": {"Ga": 0.0, "Cd": -0.1}, "in_equilibrium_with": ["the phases into which the crystal would decompose, in its place", "solid CdSe from the Materials Project", "solid GaSe from the Materials Project"]}, "opposite_growth": {"chemical_potentials_from_elements_at_0_K_eV": {"Ga": -0.25, "Cd": 0.0}, "in_equilibrium_with": ["the phases into which the crystal would decompose, in its place", "solid GaSb from the Materials Project", "solid CdSb from the Materials Project"], "adds_to_formation_energy_eV": 0.35}}, "ground_state": {"method": "r²SCAN+rVV10", "program": "our DFT code", "energy_above_hull_meV_per_atom": 13, "magnetic_order": "none"}, "notes_on_the_results": {"notes": ["Aligned by the mean electrostatic potential, HSE06's valence-band top lies 0.16 eV below r²SCAN+rVV10's, and its conduction-band bottom 0.22 eV above r²SCAN+rVV10's, whose gap is 0.59 eV with the supercell's settings. These values leave out spin–orbit coupling, which narrows the ground state's gap by 0.20 eV. Unless it is said below, a deep level stays put while those edges move, so its depth changes by that edge's shift.", "The level (+1/0) is shallow: no deeper state of its electron was found by a search that began in PBEsol, and a hydrogen-like model with a calculated band mass of 0.088 free-electron masses binds it by under 0.01 eV. No negative state was found to be stable in the gap (though the crossing (+1/−1) lies only 0.16 eV inside the conduction band).", "At a charge of +1, it has 3 Se at 2.51 Å and 1 Sb at 2.69 Å, where Cd had 3 Se at 2.68 Å and 1 Sb at 2.78 Å.", "At a charge of −1 it or the atoms near it can rearrange, but the best such structure that was found misses being stable by 0.32 eV where it comes nearest: it has 2 Se at 2.69 Å, 1 Sb at 2.83 Å and 2 Cd at 3.02 to 3.05 Å, where Cd had 3 Se at 2.68 Å and 1 Sb at 2.78 Å (of which 1 Se is now 4.10 Å away), and lies 1.7 Å off the site.", "These energies put the crystal 13 meV per atom above its competing phases of other formulas, which is within the functional's error, so it is taken as level with them, which narrows the chemical potentials' range or fixes them.", "With the Fermi level less than 0.03 eV above the valence-band top its energy is below zero, so it would form until it had pushed the Fermi level back."], "on_the_method": {"known_error": "This sort of defect wasn't checked systematically, but donors' levels deeper than 0.1 eV were 0.4 eV from measured ones on average, and anion vacancies' 0.6 eV; formation energies were 0.5 eV off for Schottky and Frenkel pairs, nearly all in halides, and a like calculation of neutral oxygen vacancies was 0.8 eV off."}}, "run_times": {"this_property": ["Our DFT code, r²SCAN single point, 2 runs (4 atoms): 6 s (108 k-points) and 8 s (392 k-points) on 4 vCPUs (AMD EPYC).", "Our DFT code, r²SCAN single point with band energies, 4 runs (4 atoms, 196 k-points): from 7 s (bands at 21 k-points) to 24 s (bands at 150 k-points) on 4 vCPUs (AMD EPYC), summing to 47 s.", "Our DFT code, HSE06 single point with band energies (4 atoms, 196 k-points, bands at 3 k-points): 65 s on 16 vCPUs (AMD EPYC).", "Our DFT code, r²SCAN single point with band energies (4 atoms, 196 k-points, bands at 4 k-points): 8 s on 4 vCPUs (AMD EPYC).", "Our DFT code, r²SCAN DFPT Γ-point phonons, permittivity and Born charges with their ground state (4 atoms, 392 k-points, further k-points of its own for the field's response): 49 s on 16 vCPUs (AMD EPYC).", "pydefect, finite-size charge corrections, 12 runs: 2 to 3 s each on 4 vCPUs (AMD EPYC), summing to 26 s.", "Its runs, timed or not, include those on the perfect crystal, and any on an element, but not those behind its hull of competing phases."]}}